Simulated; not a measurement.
{"formula": "K3NaP2O6F2", "space_group": "P-3m1", "property": "infrared spectrum", "method": {"name": "r²SCAN, from the harmonic vibrations at Γ and the Born charges", "program": "dft", "known_error": "In our tests of r²SCAN on 200 measured infrared and Raman lines of 41 crystals, half of the frequencies were within 1.6% and nine in ten within 7%, soft ones worst, but no intensity was compared with a measurement."}, "notes": ["By symmetry, the optical modes are 5A1g + 6Eg, seen in Raman spectra alone; 6A2u + 7Eu, seen in infrared spectra alone; and A1u + A2g, seen in neither.", "Only a few kinds of bond are examined in naming a mode's motion, so it may also stretch others.", "The lines are at their harmonic, transverse frequencies. Stability away from Γ wasn't calculated. Intensities are areas, averaged over directions and for a mole of the formula as it's written. A relative one has the largest as 100, and is null where symmetry forbids the line. Brackets give the direction of the field that is absorbed. Only the main shares of the kinetic energy are given.", "The remaining notes are on the crystal's structure and ground state.", "The gap in r²SCAN is typically 20 to 30% too narrow, by our tests."], "structure": {"cell": {"a": 5.73, "c": 7.351}, "sites": [["K", "1a", 0, 0, 0], ["K", "2d", "1/3", "2/3", 0.3317], ["Na", "1b", 0, 0, 0.5], ["P", "2d", "1/3", "2/3", 0.7554], ["O", "6i", 0.1857, 0.8143, 0.7062], ["F", "2d", "1/3", "2/3", 0.9771]], "relaxed_in": "r²SCAN", "starting_structure": "a measured one from the Crystallography Open Database"}, "values": {"infrared_active_lines": 13, "strongest_line_cm-1": 1163, "its_intensity_km_per_mol": 2514, "total_intensity_km_per_mol": 4878, "highest_polar_longitudinal_frequency_cm-1": 1223, "lines": [{"frequency_cm-1": 60, "symmetry": "Eg", "relative_intensity": null, "raman_active": true, "kinetic_energy": "O 62%, K 17%", "motion": "turns PO₃F groups"}, {"frequency_cm-1": 64, "symmetry": "Eu (⊥ c)", "relative_intensity": 0, "raman_active": false, "kinetic_energy": "F 41%, K 29%, O 29%", "motion": "turns PO₃F groups"}, {"frequency_cm-1": 82, "symmetry": "Eg", "relative_intensity": null, "raman_active": true, "kinetic_energy": "F 49%, O 22%", "motion": "shifts PO₃F groups"}, {"frequency_cm-1": 100, "symmetry": "A2g", "relative_intensity": null, "raman_active": false, "kinetic_energy": "O 100%", "motion": "turns PO₃F groups"}, {"frequency_cm-1": 115, "symmetry": "A1u", "relative_intensity": null, "raman_active": false, "kinetic_energy": "O 100%", "motion": "turns PO₃F groups"}, {"frequency_cm-1": 116, "symmetry": "Eu (⊥ c)", "relative_intensity": 0, "raman_active": false, "kinetic_energy": "K 68%, O 17%"}, {"frequency_cm-1": 128, "symmetry": "A1g", "relative_intensity": null, "raman_active": true, "kinetic_energy": "K 60%, P 17%"}, {"frequency_cm-1": 134, "symmetry": "A2u (∥ c)", "relative_intensity": 1, "raman_active": false, "kinetic_energy": "K 85%"}, {"frequency_cm-1": 139, "symmetry": "Eu (⊥ c)", "relative_intensity": 16, "raman_active": false, "kinetic_energy": "K 64%, O 25%"}, {"frequency_cm-1": 147, "symmetry": "Eg", "relative_intensity": null, "raman_active": true, "kinetic_energy": "K 69%, O 20%"}, {"frequency_cm-1": 166, "symmetry": "A2u (∥ c)", "relative_intensity": 5, "raman_active": false, "kinetic_energy": "K 64%"}, {"frequency_cm-1": 175, "symmetry": "A1g", "relative_intensity": null, "raman_active": true, "kinetic_energy": "K 39%, O 33%, P 17%", "motion": "shifts PO₃F groups"}, {"frequency_cm-1": 200, "symmetry": "Eu (⊥ c)", "relative_intensity": 9, "raman_active": false, "kinetic_energy": "Na 88%"}, {"frequency_cm-1": 216, "symmetry": "A2u (∥ c)", "relative_intensity": 6, "raman_active": false, "kinetic_energy": "Na 73%"}, {"frequency_cm-1": 364, "symmetry": "Eu (⊥ c)", "relative_intensity": 0, "raman_active": false, "kinetic_energy": "O 71%, F 27%", "motion": "bends PO₃F groups"}, {"frequency_cm-1": 367, "symmetry": "Eg", "relative_intensity": null, "raman_active": true, "kinetic_energy": "O 70%, F 28%", "motion": "bends PO₃F groups"}, {"frequency_cm-1": 520, "symmetry": "A2u (∥ c)", "relative_intensity": 5, "raman_active": false, "kinetic_energy": "O 52%, F 29%, P 19%", "motion": "bends PO₃F groups"}, {"frequency_cm-1": 525, "symmetry": "Eu (⊥ c)", "relative_intensity": 12, "raman_active": false, "kinetic_energy": "O 69%, P 24%", "motion": "bends PO₃F groups"}, {"frequency_cm-1": 530, "symmetry": "Eg", "relative_intensity": null, "raman_active": true, "kinetic_energy": "O 70%, P 23%", "motion": "bends PO₃F groups"}, {"frequency_cm-1": 532, "symmetry": "A1g", "relative_intensity": null, "raman_active": true, "kinetic_energy": "O 52%, F 38%", "motion": "bends PO₃F groups"}, {"frequency_cm-1": 708, "symmetry": "A2u (∥ c)", "relative_intensity": 30, "raman_active": false, "kinetic_energy": "F 51%, P 44%", "motion": "stretches P–F"}, {"frequency_cm-1": 728, "symmetry": "A1g", "relative_intensity": null, "raman_active": true, "kinetic_energy": "P 46%, F 43%", "motion": "stretches P–F"}, {"frequency_cm-1": 1010, "symmetry": "A2u (∥ c)", "relative_intensity": 8, "raman_active": false, "kinetic_energy": "O 91%", "motion": "stretches P–O symmetrically"}, {"frequency_cm-1": 1020, "symmetry": "A1g", "relative_intensity": null, "raman_active": true, "kinetic_energy": "O 89%", "motion": "stretches P–O symmetrically"}, {"frequency_cm-1": 1156, "symmetry": "Eg", "relative_intensity": null, "raman_active": true, "kinetic_energy": "O 55%, P 45%", "motion": "stretches P–O antisymmetrically"}, {"frequency_cm-1": 1163, "symmetry": "Eu (⊥ c)", "relative_intensity": 100, "raman_active": false, "kinetic_energy": "O 55%, P 45%", "motion": "stretches P–O antisymmetrically"}]}, "ground_state": {"method": "r²SCAN", "program": "dft", "energy_above_hull_meV_per_atom": 0, "magnetic_order": "none"}, "notes_on_the_results": {"notes": ["The Born charges, as means over directions and each element's atoms, are 1.17 for K, 1.17 for Na, 2.92 for P, −1.42 for O and −1.00 for F. A line's dipole needn't follow from the mean Born charges, since their principal values run from −1.98 to −1.06 for O and from −1.81 to −0.59 for F."]}, "run_times": {"this_property": ["r²SCAN DFPT Γ-point phonons, permittivity and Born charges with their ground state (14 atoms, 48 k-points, further k-points of its own for the field's response): 17 s on 16 vCPUs (AMD EPYC)."]}}